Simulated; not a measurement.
{"formula": "Pb2NdAl3O8", "space_group": "Pn-3m", "property": "Bader charges", "method": {"name": "r²SCAN, with Bader's analysis of the density", "program": "our DFT code", "known_error": "In our tests on ten compounds of lanthanides with 4f in the core, our DFT code's charge on the lanthanide was 0.03 to 0.08 e higher than VASP's, and no other element's differed by more."}, "notes": ["Sites are numbered by element in the order of the structure's list, and are given only where an element's atoms differ by 0.05 e or more.", "A Bader charge is not an oxidation state: in a salt it's usually smaller, and in an alloy it also counts how the atoms share the space.", "Our own script averages the atoms' charges, and gives any maximum of the density on a bond between two like atoms of a non-metal or metalloid to those atoms.", "The values leave out spin–orbit coupling.", "The remaining notes are on the crystal's structure and ground state.", "Nd is calculated as trivalent, with its 4f electrons held in the core, so their moment and levels are left out. Its PAW file is pslibrary's, regenerated with an added f projector that was set by agreement with VASP.", "The gap in r²SCAN is usually too narrow, but the 4f levels that are left out, above all Pr's and Tb's, can really lie inside a wide gap, and make the real one narrower still.", "With spin–orbit coupling a gap in r²SCAN is usually too narrow, so it needn't be nearer the real one than the gap without.", "The ground state's values with spin–orbit coupling are our DFT code's without it, plus the changes that VASP finds in r²SCAN, since our DFT code can't add it with our PAW files that hold 4f electrons in the core."], "caution": "The crystal's structure or ground state is in some doubt; see the notes after the results.", "structure": {"origin_choice": 2, "cell": {"a": 9.546}, "sites": [["Pb", "8e", 0.3827, 0.3827, 0.3827], ["Nd", "4b", 0, 0, 0], ["Al", "12f", 0.5, 0.25, 0.75], ["O", "8e", 0.1418, 0.1418, 0.1418], ["O", "24k", 0.0938, 0.0938, 0.7635]], "relaxed_in": "r²SCAN", "starting_structure": "a measured one from the Crystallography Open Database"}, "values": {"mean_charges_e": {"Pb": 1.35, "Nd": 2.26, "Al": 2.57, "O": -1.58}, "charges_of_unlike_sites_e": {"O1": -1.3, "O2": -1.67}, "mean_basin_volumes_Å3": {"Pb": 25.6, "Nd": 16.5, "Al": 3.5, "O": 17.4}}, "ground_state": {"method": "r²SCAN", "program": "our DFT code", "energy_above_hull_meV_per_atom": 16, "magnetic_order_without_4f_moments": "none"}, "notes_on_the_results": {"notes": ["The remaining notes are on the crystal's structure and ground state.", "The ground state's band edges weren't searched for again with spin–orbit coupling, so its gap with that may be too wide."]}, "run_times": {"this_property": ["Our DFT code, r²SCAN single point with Bader charges (56 atoms, 54 k-points): 27 s on 16 vCPUs (AMD EPYC)."]}}